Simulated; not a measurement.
{"title": "Co-reactant's ligand exchange, on α-cristobalite SiO₂(101) with 4.9 single silanols per nm²: first Sb(OEt)₃ binds at O–H and loses OEt as EtOH; and in this step H₂O replaces the grafted group's OEt with OH, releasing EtOH, helped by one H₂O from the gas, which passes the proton on", "sort": "co-reactant's ligand exchange", "process": "Steps of this sort occur in a co-reactant's half-cycle of atomic layer deposition. These molecules and this surface are one of many combinations that were calculated for comparison, and need not be a working process.", "equation": "O–Sb(OEt)₂* + H₂O + H₂O → O–Sb(OH)(OEt)* + EtOH + H₂O", "notation": "A star marks what is bound to the surface. The atoms before a grafted atom count the surface's hydrogens that its ligands have taken, and it may be bonded to more. OEt is ethoxo. Energies from the gas include the helping molecule's own adsorption.", "surface": "α-cristobalite SiO₂(101) with 4.9 single silanols per nm², carrying the product of O–H* + Sb(OEt)₃ → O–Sb(OEt)₂* + EtOH. Its Sb atom is bonded to one O of the face's own", "molecules": ["Sb(OEt)₃, triethoxoantimony", "H₂O, water", "EtOH, ethanol"], "series": [{"series": "on α-cristobalite SiO₂(101) with 4.9 single silanols per nm²: first M(OEt)₃ binds at O–H and loses OEt as EtOH; and in this step H₂O replaces the grafted group's OEt with OH, releasing EtOH, helped by one H₂O from the gas, which passes the proton on", "what_changes": "the central atom M", "here": "Sb"}, {"series": "on α-cristobalite SiO₂(101) with 4.9 single silanols per nm²: first SbL₃ binds at O–H and loses L as HL; and in this step H₂O replaces the grafted group's L with OH, releasing HL, helped by one H₂O from the gas, which passes the proton on", "what_changes": "the ligand L", "here": "OEt"}, {"series": "on α-cristobalite SiO₂(101) with 4.9 single silanols per nm²: first Sb(OEt)₃ binds at O–H and loses OEt as EtOH; and in this step H₂O replaces the grafted group's OEt with OH, releasing EtOH, with or without a helper, whose own adsorption counts in energies from the gas", "what_changes": "the helping molecule", "here": "one H₂O from the gas, which passes the proton on"}], "method": {"slab": "The slab was cut from the bulk crystal, with two sheets of tetrahedra. Its lowest layers are held at the bulk's places, and their cut bonds are capped with H. Its top was annealed with the learned potential PET-MAD-S 1.6, and r²SCAN+rVV10 then chose among several forms. The cell has r²SCAN+rVV10's own lattice constants. For this record DFT relaxed all but the 40 held atoms of the slab's 128 (Si₃₂SbC₄H₂₅O₆₆), in a periodic cell of 12.86 by 12.86 Å at 99° (1.63 nm²) that is 25 Å high.", "dft": "Plane-wave PAW DFT in our DFT code, with a cutoff of 540 eV (around which the plane waves fade out), the Γ point alone, Gaussian smearing of 0.01 eV and a dipole correction. Each gas is one molecule in a box, at the same cutoff. Structures were converged on r²SCAN+rVV10's own forces, to 0.03 eV/Å unless a doubt says otherwise, by our optimiser, in which a learned potential only chooses the next point. Each energy is then a single point with a search for lower electronic states, magnetic ones included. The values in HSE06-D3(BJ), rev-vdW-DF2, RPBE and ωB97M-V are such single points on r²SCAN+rVV10's structures, and not those methods' own minima or saddles. RPBE has no dispersion term, so can put a state that dispersion binds, as it does a large adsorbed molecule, far too high.", "search": "Paths were searched with the potential PET-MAD (PET-MAD-S 1.6, learned from r²SCAN without spin), with D3(BJ) added. From 2 choices of reacting atoms it relaxed 224 poses with the bonds half made, tried to climb from 32 of them to saddles, and drove the bonds from 20 other starts, and found 52 paths, repeats included. A second learned potential made 170 further searches for saddles and relaxed 200 poses of the adsorbed gas. 10 of the lowest paths were then tried in DFT. The record gives one that runs downhill from the gas if there is one, and otherwise the lowest, preferring those without side reactions. Each saddle has a negative curvature in DFT, and was followed down on both sides. A lower path, or another reaction altogether, may exist. Any barrier between the gas and the path's start wasn't searched for in DFT.", "clusters": "A value “on a cluster” is the slab's in ωB97M-V, plus the named method's less ωB97M-V's on C2H11O5Sb, which is cut from each structure around the reacting atoms, with H on its 2 cut bonds. A gas is its own cluster. Those runs are our DFT code's, all-electron and scalar-relativistic, with the functionals in x2c-TZVPPall with added diffuse functions, and with no counterpoise correction. CCSD(T) is on restricted Hartree–Fock orbitals, with a frozen core and frozen natural orbitals, in x2c-TZVPPall, and MP2 adds the step to x2c-QZVPPall with diffuse functions, without extrapolating. Whatever the cluster leaves out, such as most of a molecule's binding by dispersion, stays the hybrid's. As a test of the cut, the change from r²SCAN+rVV10 to ωB97M-V in the barrier differs by 0.04 eV between cluster and slab, or 6% of that value.", "zero_point_terms": "They are harmonic, from the vibrations of 17 atoms at and around the reacting bonds, with all the others held. Each is for r²SCAN+rVV10's own states, and needn't suit a method whose value is between others.", "warnings": "The optimiser's points go through the program's interface for dynamics, which can warn of a trajectory's energy whenever the search jumps to an unrelated structure. A real change of electronic state at a given structure shows against its single point, and is then listed as a doubt."}, "known_errors": ["This sort of step missed our check against measurements. Against 4 measured apparent activation energies, of silanes with silica's OH and of water with Al–CH₃, with zero-point terms added, r²SCAN+rVV10 was off by 0.27 eV on average (31% of their mean size), and too low in 2. On the same structures the error was 0.26 eV (30%) in HSE06-D3(BJ), 0.28 eV (33%) in rev-vdW-DF2, 0.48 eV (56%) in RPBE. Of 5 differences over 0.3 eV between those cases, r²SCAN+rVV10 had the right sign in 3, and was off by 0.45 eV (55%) on average. One reference was measured in supercritical CO₂, and one is our slope through two measured rates. No barrier of a metal precursor, or on a nitride, was checked. As a rough test of energies, one molecule's ligand exchanges in r²SCAN+rVV10 released this share of a whole cycle's measured heat, which includes the film's condensation: 72% for Al₂O₃.", "In 97 random steps of this kind, searched with one potential, a second search with twice the tries found a path more than 0.1 eV lower, or one with no barrier, in 16, where barriers averaged 0.9 eV. Three slower ones hadn't ended, and neither search can find a mechanism that wasn't among its routes.", "On our structures, mostly of non-metals, VASP's single points repeated 133 of r²SCAN+rVV10's barriers to 0.008 eV on average (1% of their mean size), and 159 reaction energies to 0.012 eV (1%). A finer k-mesh moved such values by under 0.01 eV on average (under 1%), and by 0.17 eV at most.", "Energies are electronic ones, extrapolated to no smearing, with no zero-point, thermal or entropy terms and no spin–orbit coupling. They hold for this slab and coverage, and the slab's size wasn't varied for this case."], "reacting_bonds": {"site_and_mechanism": "at the grafted Sb, with H₂O passing the proton on", "bonds_to_form": ["H130–O132", "H133–O123", "Sb112–O129"], "bonds_to_break": ["O132–H133", "O129–H130"], "bonds_free_to_break_or_stay": ["Sb112–O123"]}, "outcome": "One saddle was found on the path. The path's largest rise is from the adsorbed complex to the products apart.", "values": [{"quantity": "barrier", "definition": "The energy of the saddle less that of the adsorbed complex. The path itself starts 0.19 eV above the latter, and no barrier between those two was calculated.", "eV": {"r²SCAN+rVV10": 0.77, "CCSD(T) on a cluster": 1.01, "HSE06-D3(BJ)": 0.94, "rev-vdW-DF2": 0.76, "RPBE": 1.03, "ωB97M-V": 0.95}, "agreement": "The slab's 4 methods with dispersion span 0.19 eV, or 25% of r²SCAN+rVV10's value.", "zero_point_term_to_add_eV": {"r²SCAN+rVV10": -0.13}}, {"quantity": "saddle's energy from the gas", "definition": "The energy of the saddle less that of the reactants apart. It's negative where the saddle lies below the gas's level.", "eV": {"r²SCAN+rVV10": -0.61, "CCSD(T) on a cluster": -0.22, "HSE06-D3(BJ)": -0.37, "rev-vdW-DF2": -0.52, "RPBE": 0.4, "ωB97M-V": -0.29}, "agreement": "The slab's 4 methods with dispersion agree on the sign, and span 0.32 eV, or 52% of r²SCAN+rVV10's value. RPBE, without dispersion, has the opposite sign to r²SCAN+rVV10.", "zero_point_term_to_add_eV": {"r²SCAN+rVV10": 0.08}}, {"quantity": "reverse barrier", "definition": "The energy of the saddle less that of the path's end.", "eV": {"r²SCAN+rVV10": 0.11, "CCSD(T) on a cluster": 0.23, "HSE06-D3(BJ)": 0.13, "rev-vdW-DF2": 0.07, "RPBE": 0.13, "ωB97M-V": 0.23}, "agreement": "The slab's 4 methods with dispersion span 0.16 eV, or 145% of r²SCAN+rVV10's value.", "zero_point_term_to_add_eV": {"r²SCAN+rVV10": -0.14}}, {"quantity": "largest rise", "definition": "Each method's own largest rise from one state to a later one, between the reactants and the products, among the states that it calculated. In r²SCAN+rVV10 it's from the adsorbed complex to the products apart.", "eV": {"r²SCAN+rVV10": 1.62, "CCSD(T) on a cluster": 1.54, "HSE06-D3(BJ)": 1.59, "rev-vdW-DF2": 1.53, "RPBE": 1.03, "ωB97M-V": 1.51}, "agreement": "The slab's 4 methods with dispersion span 0.11 eV, or 7% of r²SCAN+rVV10's value.", "zero_point_term_to_add_eV": {"r²SCAN+rVV10": -0.18}}, {"quantity": "adsorption energy", "definition": "The energy of the adsorbed complex less that of the reactants apart. It's negative where the gas binds, before it reacts. Only places near the reacting sites were searched.", "eV": {"r²SCAN+rVV10": -1.38, "CCSD(T) on a cluster": -1.23, "HSE06-D3(BJ)": -1.32, "rev-vdW-DF2": -1.28, "RPBE": -0.64, "ωB97M-V": -1.24}, "agreement": "The slab's 4 methods with dispersion agree on the sign, and span 0.14 eV, or 10% of r²SCAN+rVV10's value. RPBE, without dispersion, has the same sign as r²SCAN+rVV10.", "zero_point_term_to_add_eV": {"r²SCAN+rVV10": 0.21}}, {"quantity": "reaction energy", "definition": "The energy of the products apart less that of the reactants apart. It's negative where the step releases energy. The surface after was relaxed from this path's end, and may not be in its lowest form.", "eV": {"r²SCAN+rVV10": 0.25, "CCSD(T) on a cluster": 0.31, "HSE06-D3(BJ)": 0.27, "rev-vdW-DF2": 0.24, "RPBE": -0.07, "ωB97M-V": 0.28}, "agreement": "The slab's 4 methods with dispersion agree on the sign, and span 0.04 eV, or 16% of r²SCAN+rVV10's value. RPBE, without dispersion, has the opposite sign to r²SCAN+rVV10.", "zero_point_term_to_add_eV": {"r²SCAN+rVV10": 0.03}}, {"quantity": "reaction energy to the lowest product found", "definition": "The same equation's energy, to the lowest product of a separate search over sites and conformers, which a learned potential proposed and DFT relaxed. No path to that product was calculated. This case's series take this value. Its route or site, before it relaxed: at the grafted Sb, with H₂O passing the proton on. In it Sb112 is bonded to O98, O129 and O115; O129 is bonded to H131 and Sb112.", "eV": {"r²SCAN+rVV10": 0.1, "HSE06-D3(BJ)": 0.12, "rev-vdW-DF2": 0.12, "RPBE": -0.16, "ωB97M-V": 0.15}, "agreement": "The slab's 4 methods with dispersion agree on the sign, and span 0.05 eV. RPBE, without dispersion, has the opposite sign to r²SCAN+rVV10."}, {"quantity": "reaction energy before anything leaves", "definition": "The energy of the path's end less that of the reactants apart.", "eV": {"r²SCAN+rVV10": -0.72, "CCSD(T) on a cluster": -0.45, "HSE06-D3(BJ)": -0.51, "rev-vdW-DF2": -0.59, "RPBE": 0.27, "ωB97M-V": -0.52}, "agreement": "The slab's 4 methods with dispersion agree on the sign, and span 0.21 eV, or 29% of r²SCAN+rVV10's value. RPBE, without dispersion, has the opposite sign to r²SCAN+rVV10.", "zero_point_term_to_add_eV": {"r²SCAN+rVV10": 0.22}}, {"quantity": "desorption energy of what leaves", "definition": "The energy of the products apart less that of the path's end. It includes the surface's relaxation afterwards, and no barrier to it was searched for.", "eV": {"r²SCAN+rVV10": 0.97, "CCSD(T) on a cluster": 0.76, "HSE06-D3(BJ)": 0.78, "rev-vdW-DF2": 0.84, "RPBE": -0.34, "ωB97M-V": 0.8}, "agreement": "The slab's 4 methods with dispersion agree on the sign, and span 0.19 eV, or 20% of r²SCAN+rVV10's value. RPBE, without dispersion, has the opposite sign to r²SCAN+rVV10.", "zero_point_term_to_add_eV": {"r²SCAN+rVV10": -0.19}}], "rate_constants": {"about": "log₁₀ of rates in s⁻¹ over one saddle at one site, by harmonic transition-state theory. Each takes its method's energies, and r²SCAN+rVV10's quantum vibrations of the atoms that the zero-point terms cover, with those under 50 cm⁻¹ raised to that. The spread is that of the methods with dispersion. It isn't the whole error, since tunnelling, other paths, anharmonic motion and the other atoms' entropy are left out. None is given where a barrier is too low for the theory, or from a molecule that the method binds by under 3kT. They haven't been checked against measurements, and aren't rates of growth or etching.", "tables": [{"of": "From the adsorbed complex over the saddle. The molecule can desorb instead, so this doesn't rank gases by how readily they react. The products lie above this saddle, so the whole step can be far slower.", "rates": [{"celsius": 100, "log10_per_second": {"r²SCAN+rVV10": 3.4, "CCSD(T) on a cluster": 0.1, "HSE06-D3(BJ)": 1.0, "rev-vdW-DF2": 3.4, "RPBE": -0.3, "ωB97M-V": 0.9}, "spread_in_decades": 3.3}, {"celsius": 200, "log10_per_second": {"r²SCAN+rVV10": 5.1, "CCSD(T) on a cluster": 2.6, "HSE06-D3(BJ)": 3.2, "rev-vdW-DF2": 5.1, "RPBE": 2.3, "ωB97M-V": 3.2}, "spread_in_decades": 2.5}, {"celsius": 300, "log10_per_second": {"r²SCAN+rVV10": 6.3, "CCSD(T) on a cluster": 4.1, "HSE06-D3(BJ)": 4.7, "rev-vdW-DF2": 6.3, "RPBE": 3.9, "ωB97M-V": 4.7}, "spread_in_decades": 2.2}, {"celsius": 400, "log10_per_second": {"r²SCAN+rVV10": 7.1, "CCSD(T) on a cluster": 5.3, "HSE06-D3(BJ)": 5.7, "rev-vdW-DF2": 7.1, "RPBE": 5.0, "ωB97M-V": 5.7}, "spread_in_decades": 1.8}]}, {"of": "Backwards from the path's end over the saddle. The molecule can desorb instead, so this doesn't rank gases by how readily they react.", "rates": [{"celsius": 100, "log10_per_second": {"r²SCAN+rVV10": null, "CCSD(T) on a cluster": 11.3, "HSE06-D3(BJ)": null, "rev-vdW-DF2": null, "RPBE": null, "ωB97M-V": 11.3}}, {"celsius": 200, "log10_per_second": {"r²SCAN+rVV10": null, "CCSD(T) on a cluster": 11.5, "HSE06-D3(BJ)": null, "rev-vdW-DF2": null, "RPBE": null, "ωB97M-V": 11.5}}, {"celsius": 300, "log10_per_second": {"r²SCAN+rVV10": null, "CCSD(T) on a cluster": 11.7, "HSE06-D3(BJ)": null, "rev-vdW-DF2": null, "RPBE": null, "ωB97M-V": 11.7}}, {"celsius": 400, "log10_per_second": {"r²SCAN+rVV10": null, "CCSD(T) on a cluster": 11.8, "HSE06-D3(BJ)": null, "rev-vdW-DF2": null, "RPBE": null, "ωB97M-V": 11.8}}]}]}, "states": {"about": "All of these are r²SCAN+rVV10's, unless a key names another method. An atom's number is its place in the cell, and a bonded neighbour is any atom within about 1.3 times the sum of the covalent radii, which at a saddle can be a mere contact. Energies count from the surface before the step, with any arriving gas far away. An imaginary wavenumber is from DFT's curvature along a direction that the optimiser's model gave, so its size is a lower limit. Stiff vibrations are the harmonic ones above 1300 cm⁻¹, of the atoms around the reacting bonds alone. A slab's gap and edges are those of the whole thin slab at its k-points, surface states and underside included, so they aren't the material's own. Where a molecule has no bound empty level, its LUMO is a state of its box. The dipole is the whole cell's, and is positive where its positive end is on top.", "in_order": [{"state": "the surface before the step", "is": "a minimum", "lengths_Å": {"Sb112–O123": 1.94}, "bonded_neighbours_Å": {"Sb112": "O123 1.94, O98 1.95, O115 1.98", "O123": "C122 1.43, Sb112 1.94"}, "bader_charges_e": {"Sb112": 1.97, "O123": -1.19}, "gap_eV": {"r²SCAN+rVV10": 5.04, "HSE06-D3(BJ)": 6.09}, "band_edges_from_the_vacuum_eV": {"r²SCAN+rVV10": {"highest_filled": -6.73, "lowest_empty": -1.69}, "HSE06-D3(BJ)": {"highest_filled": -7.54, "lowest_empty": -1.44}}, "dipole_e_Å": 0.18}, {"state": "the first arriving gas", "is": "a molecule of H₂O", "lengths_Å": {"O129–H130": 0.96}, "stiff_vibrations_per_cm": [1642, 3811, 3913], "bonded_neighbours_Å": {"O129": "H130 0.96, H131 0.96", "H130": "O129 0.96"}, "bader_charges_e": {"O129": -1.13, "H130": 0.57}, "homo_lumo_gap_eV": {"r²SCAN+rVV10": 7.22, "HSE06-D3(BJ)": 7.97}}, {"state": "the second arriving gas", "is": "a molecule of H₂O", "lengths_Å": {"O132–H133": 0.96}, "stiff_vibrations_per_cm": [1642, 3811, 3913], "bonded_neighbours_Å": {"O132": "H133 0.96, H134 0.96", "H133": "O132 0.96"}, "bader_charges_e": {"O132": -1.13, "H133": 0.57}, "homo_lumo_gap_eV": {"r²SCAN+rVV10": 7.22, "HSE06-D3(BJ)": 7.97}}, {"state": "the adsorbed complex", "is": "a minimum off the path, the lowest that was found with the gas whole, which may lie at another site", "energy_eV": -1.38, "lengths_Å": {"H130–O132": 1.83, "O132–H133": 0.98, "O129–H130": 0.98, "O129–H103": 1.68, "H131–O105": 1.75}, "bonded_neighbours_Å": {"H103": "O100 0.99", "O105": "H109 0.99, Si82 1.61", "O129": "H130 0.98, H131 0.98", "H130": "O129 0.98", "H131": "O129 0.98", "O132": "H134 0.96, H133 0.98", "H133": "O132 0.98"}, "bader_charges_e": {"H103": 0.66, "O105": -1.51, "O129": -1.25, "H130": 0.64, "H131": 0.64, "O132": -1.2, "H133": 0.63, "sum over the atoms from the gas": 0.02}, "gap_eV": {"r²SCAN+rVV10": 5.1, "HSE06-D3(BJ)": 6.01}, "dipole_e_Å": 0.6}, {"state": "the path's start", "is": "a minimum", "energy_eV": -1.19, "lengths_Å": {"H130–O132": 1.82, "H133–O123": 1.88, "Sb112–O129": 2.62, "O132–H133": 0.98, "O129–H130": 0.98, "Sb112–O123": 1.99}}, {"state": "the saddle", "is": "a saddle", "energy_eV": -0.61, "lengths_Å": {"H130–O132": 1.08, "H133–O123": 1.22, "Sb112–O129": 2.19, "O132–H133": 1.2, "O129–H130": 1.37, "Sb112–O123": 2.09}, "angles_deg": {"H133–O132–H130": 90, "O129–H130–O132": 156, "O132–H133–O123": 168, "Sb112–O123–H133": 110, "H130–O129–Sb112": 112, "O123–Sb112–O129": 81}, "imaginary_wavenumber_per_cm": 696, "bonded_neighbours_Å": {"Sb112": "O98 1.95, O115 2.08, O123 2.09, O129 2.19", "O123": "H133 1.22, C122 1.45, Sb112 2.09", "O129": "H131 0.96, Sb112 2.19", "H130": "O132 1.08", "O132": "H134 0.97, H130 1.08, H133 1.20", "H133": "O132 1.20, O123 1.22"}, "bader_charges_e": {"Sb112": 2.01, "O123": -1.19, "O129": -1.25, "H130": 0.65, "O132": -1.22, "H133": 0.64}, "gap_eV": {"r²SCAN+rVV10": 4.63, "HSE06-D3(BJ)": 5.47}, "dipole_e_Å": 0.32}, {"state": "the path's end", "is": "a minimum", "energy_eV": -0.72, "lengths_Å": {"H130–O132": 0.99, "H133–O123": 1.01, "Sb112–O129": 2.1, "O132–H133": 1.65, "O129–H130": 1.69, "Sb112–O123": 2.2}, "bonded_neighbours_Å": {"Sb112": "O98 1.95, O115 2.09, O129 2.10, O123 2.20", "O123": "H133 1.01, C122 1.46, Sb112 2.20", "O129": "H131 0.96, Sb112 2.10", "H130": "O132 0.99", "O132": "H134 0.97, H130 0.99", "H133": "O123 1.01"}, "bader_charges_e": {"Sb112": 2.01, "O123": -1.19, "O129": -1.25, "H130": 0.64, "O132": -1.23, "H133": 0.65}, "gap_eV": {"r²SCAN+rVV10": 4.22, "HSE06-D3(BJ)": 5.08}, "dipole_e_Å": 0.39}, {"state": "the surface after the step", "is": "a minimum", "lengths_Å": {"Sb112–O129": 1.96}, "stiff_vibrations_per_cm": [3825], "bonded_neighbours_Å": {"Sb112": "O98 1.95, O129 1.96, O115 1.96", "O129": "H131 0.96, Sb112 1.96"}, "bader_charges_e": {"Sb112": 1.96, "O129": -1.2}, "gap_eV": {"r²SCAN+rVV10": 5.31, "HSE06-D3(BJ)": 6.13}, "band_edges_from_the_vacuum_eV": {"r²SCAN+rVV10": {"highest_filled": -6.92, "lowest_empty": -1.61}, "HSE06-D3(BJ)": {"highest_filled": -7.53, "lowest_empty": -1.39}}, "dipole_e_Å": 0.31}, {"state": "the first leaving gas", "is": "a molecule of C₂H₆O", "lengths_Å": {"H133–O123": 0.96}, "bonded_neighbours_Å": {"O123": "H133 0.96, C122 1.43", "H133": "O123 0.96"}, "bader_charges_e": {"O123": -1.11, "H133": 0.56}, "homo_lumo_gap_eV": {"r²SCAN+rVV10": 6.35, "HSE06-D3(BJ)": 6.97}}, {"state": "the second leaving gas", "is": "a molecule of H₂O", "lengths_Å": {"H130–O132": 0.96}, "stiff_vibrations_per_cm": [1642, 3810, 3913], "bonded_neighbours_Å": {"H130": "O132 0.96", "O132": "H130 0.96, H134 0.96"}, "bader_charges_e": {"H130": 0.57, "O132": -1.14}, "homo_lumo_gap_eV": {"r²SCAN+rVV10": 7.22, "HSE06-D3(BJ)": 7.97}}]}, "structures": {"about": "Positions in Å of the reacting groups and the atoms that hold them, with the vacuum along +z. The slab is periodic in its plane, so two bonded atoms may be printed a cell apart. The minima and saddles are r²SCAN+rVV10's.", "the path's start": "O98 1.41 11.29 13.79; Sb112 1.90 11.08 15.67; O115 2.00 13.09 15.72; C121 -2.29 11.82 16.22; C122 -0.85 12.14 15.89; O123 -0.02 10.99 16.17; H124 -2.38 11.51 17.27; H125 -2.68 11.02 15.59; H126 -2.90 12.71 16.06; H127 -0.75 12.40 14.83; H128 -0.50 12.99 16.48; O129 1.39 8.52 15.45; H130 0.46 8.31 15.21; H131 1.94 7.91 14.94; O132 -1.29 8.75 14.99; H133 -1.01 9.55 15.49; H134 -1.31 9.05 14.08", "the saddle": "O98 1.41 11.35 13.75; Sb112 1.98 11.02 15.59; O115 1.97 13.10 15.65; C121 -2.27 11.98 16.25; C122 -0.82 12.26 15.94; O123 -0.04 11.06 16.16; H124 -2.39 11.63 17.28; H125 -2.69 11.23 15.58; H126 -2.84 12.90 16.12; H127 -0.69 12.57 14.90; H128 -0.42 13.04 16.59; O129 1.41 8.97 15.05; H130 0.05 8.81 15.00; H131 1.91 8.28 15.49; O132 -0.99 9.08 15.17; H133 -0.63 10.11 15.67; H134 -1.42 9.25 14.32", "the path's end": "O98 1.44 11.35 13.76; Sb112 2.08 10.99 15.56; O115 1.93 13.07 15.66; C121 -2.30 11.93 16.21; C122 -0.86 12.21 15.84; O123 -0.02 11.06 16.18; H124 -2.40 11.71 17.27; H125 -2.69 11.08 15.64; H126 -2.90 12.81 15.96; H127 -0.74 12.41 14.78; H128 -0.45 13.05 16.40; O129 1.42 9.03 15.19; H130 -0.21 8.65 14.97; H131 2.06 8.37 15.48; O132 -1.16 8.96 15.01; H133 -0.49 10.24 15.79; H134 -1.36 9.24 14.10"}, "run_times": ["search for the lowest product with the learned potential PET-MAD and D3(BJ), 2 runs (134 to 137 atoms): 463 to 1,193 s each on 16 vCPUs (AMD EPYC, Intel Xeon).", "first guesses at the step's saddles with the learned potential PET-MAD and D3(BJ), 2 runs (134 to 137 atoms): 287 to 549 s each on 16 vCPUs (AMD EPYC, Intel Xeon).", "relaxations with a learned potential, and not DFT, 3 runs (122 to 134 atoms): 26 to 54 s each on one shared H100.", "checks of the proposed structures with the learned potential PET-MAD and D3(BJ), 3 runs (134 to 137 atoms): 57 to 345 s each on 8 vCPUs (AMD EPYC, Intel Xeon).", "r²SCAN+rVV10 relaxation in our DFT code, with the learned potential PET-MAD choosing the steps, 16 runs (112 to 134 atoms): 32 to 192 s each on 16 vCPUs (AMD EPYC, Intel Xeon).", "r²SCAN+rVV10 single point in our DFT code, with a search for lower electronic states, 19 runs (112 to 134 atoms): 43 to 221 s each on 16 vCPUs (AMD EPYC, AMD EPYC 9755, Intel Xeon, Intel Xeon 6975P-C).", "r²SCAN+rVV10 relaxation of a molecule in our DFT code, with the learned potential PET-MAD choosing the steps (25 atoms): 63 s on 16 vCPUs (Intel Xeon).", "r²SCAN+rVV10 single point of a molecule in our DFT code, with a search for lower electronic states (25 atoms): 55 s on 16 vCPUs (Intel Xeon Platinum 8488C).", "search for the step's paths with the learned potential PET-MAD and D3(BJ) (134 atoms): 3,312 s on 16 vCPUs (AMD EPYC).", "searches for saddles and their ends with a learned potential, and not DFT, 3 runs (134 atoms): 17 to 32 s each on one shared H100.", "turning groups about their bonds, with no energies: 3 s on 4 vCPUs (AMD EPYC).", "r²SCAN+rVV10 relaxation of a molecule in our DFT code, with the learned potential PET-MAD choosing the steps, 4 runs (3 to 9 atoms): 12 to 61 s each on 8 vCPUs (AMD EPYC, Intel Xeon).", "r²SCAN+rVV10 single point of a molecule in our DFT code, with a search for lower electronic states, 4 runs (3 to 9 atoms): 15 to 44 s each on 8 vCPUs (AMD EPYC, AMD EPYC 9755).", "r²SCAN+rVV10 search for saddles and their ends in our DFT code, with the learned potential PET-MAD choosing the steps (134 atoms): 1,418 s on 16 vCPUs (AMD EPYC).", "rev-vdW-DF2 single point in our DFT code, with a search for lower electronic states, 2 runs (122 to 128 atoms): 63 to 100 s each on 16 vCPUs (Intel Xeon).", "RPBE single point in our DFT code, with a search for lower electronic states, 2 runs (122 to 128 atoms): 28 to 77 s each on 16 vCPUs (AMD EPYC, Intel Xeon).", "HSE06-D3(BJ) single point in our DFT code, with a search for lower electronic states, 2 runs (122 to 128 atoms): 19 to 22 s each on one H100.", "ωB97M-V single point in our DFT code, with a search for lower electronic states (122 atoms): 33 s on one H100.", "rev-vdW-DF2 single point of a molecule in our DFT code, with a search for lower electronic states, 3 runs (3 to 9 atoms): 11 to 27 s each on 8 vCPUs (AMD EPYC, Intel Xeon).", "RPBE single point of a molecule in our DFT code, with a search for lower electronic states, 3 runs (3 to 9 atoms): 6 to 13 s each on 8 vCPUs (AMD EPYC, Intel Xeon).", "HSE06-D3(BJ) single point of a molecule in our DFT code, with a search for lower electronic states, 3 runs (3 to 9 atoms): 12 to 25 s each on 8 vCPUs (AMD EPYC, Intel Xeon).", "ωB97M-V single point of a molecule in our DFT code, with a search for lower electronic states, 3 runs (3 to 9 atoms): 34 to 95 s each on 8 vCPUs (AMD EPYC, Intel Xeon).", "ωB97M-V single point in our DFT code, with a search for lower electronic states (128 atoms): 1,250 s on 16 vCPUs (Intel Xeon).", "rev-vdW-DF2 single points on 4 structures in our DFT code, with a search for lower electronic states (134 atoms): 271 s on 16 vCPUs (Intel Xeon 6975P-C).", "RPBE single points on 4 structures in our DFT code, with a search for lower electronic states (134 atoms): 165 s on 16 vCPUs (Intel Xeon).", "HSE06-D3(BJ) single points on 4 structures in our DFT code, with a search for lower electronic states (134 atoms): 62 s on one H100.", "ωB97M-V single points on 4 structures in our DFT code, with a search for lower electronic states (134 atoms): 121 s on one H100.", "r²SCAN+rVV10 force constants by finite differences in our DFT code, 5 runs (122 to 134 atoms): 441 to 2,409 s each on 16 vCPUs (AMD EPYC 9755, Intel Xeon, Intel Xeon 6975P-C).", "r²SCAN+rVV10 force constants by finite differences in our DFT code, 3 runs (3 to 9 atoms): 35 to 258 s each on 8 vCPUs (AMD EPYC, Intel Xeon).", "single points of a molecule or a capped cluster in HSE06-D3(BJ), ωB97M-V, r²SCAN+rVV10, in a triple-zeta basis, in our DFT code, 8 runs (3 to 19 atoms): 3 to 21 s each on 8 vCPUs (AMD EPYC, Intel Xeon).", "CCSD(T) of a molecule or a capped cluster in a triple-zeta basis, with MP2 in a quadruple-zeta one, in our DFT code, 4 runs (13 to 19 atoms): 65 to 219 s each on 16 vCPUs (AMD EPYC, Intel Xeon).", "CCSD(T) of a molecule or a capped cluster in a triple-zeta basis, with MP2 in a quadruple-zeta one, in our DFT code, 4 runs (3 to 9 atoms): 3 to 16 s each on 8 vCPUs (AMD EPYC)."]}